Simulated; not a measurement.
{"conductor": "Co (hcp)", "space_group": "P6_3/mmc (194)", "shape": "a free-standing (0001) film", "atoms_in_the_bare_cut's_repeat": "Co12", "nominal_thickness_nm_at_PBEsol's_lattice": 2.38, "series": ["The (0001) films of Co (hcp)"], "about": "The ballistic conductance counts the channels that are open along the current, with the atoms at rest. It's the most that this perfect periodic structure could pass, with ideal contacts, and isn't a resistivity: a real line conducts far less once it's longer than a mean free path, and roughness can scatter its surface's states most.", "method": "Plane-wave PAW DFT in VASP, in PBEsol, r²SCAN and RPBE, at 450 eV, with the datasets Co, about 15 Å of vacuum and no dipole correction. The structure is PBEsol's, and in r²SCAN and RPBE it's scaled evenly to that method's own bulk volume, without being relaxed again. The self-consistent run, which gives the work function, has a Gaussian smearing of 0.06 eV, and k-points that span 60 Å or more. In its fixed potential we took the bands and their slopes at 980 k-points in PBEsol, on a mesh that is 2 times as fine near the Fermi level. Our own script then continued each level linearly across its cell of that mesh, found the chemical potential at 300 K, and averaged the number of open channels over the electrons' energies. The bulk's values are calculated likewise, along the same direction. The nominal thickness is that of a layer that holds the conductor's atoms at the bulk's mean volume for an atom. The excess energy is at 0 K, over as much of the bulk crystal as its atoms make. 1 fΩ m² is 10⁻¹⁵ Ω m², and one quantum is 77.5 µS.", "structure_found_by": "It's a flat cut through the crystal. It keeps PBEsol's bulk lattice along its plane, in the shortest repeat. PBEsol relaxed all its atoms, both as cut and from a shaken start with no symmetry. The shaken one ended no lower, to within 5 meV, so PBEsol then relaxed the other. Longer repeats and other packings weren't searched, so it needn't be the lowest form, and a real film might reconstruct or break up. PBEsol's relaxation has 0.1 eV of smearing, and k-points that span 40 Å or more. With those it also tried a start with parallel moments and one with mixed signs, and larger moments where a start didn't settle. As in the bulk, it was relaxed with moments, and the lowest state was kept. The other methods start from its moments. Each method's final run also started from larger moments, whose state is taken, with no further relaxation, if it's over 3 meV lower. Another magnetic order may be lower still.", "tests": "Our sums gave free electrons' exact conductance within 1% in one, two and three dimensions, but they can miscount at a node or a small gap, usually upwards, unless the mesh there is very fine. Several metals' bulk conductances are within about 1% of those that a second code, our DFT code, gave by another method, and CoSi's and CuAl2's within 3%. A finer mesh moved most tested bulks' by at most about 1%. In seven films, of Cu, Ru, Mo, NiAl, MoP, CoSi and NbAs, a cutoff of 600 eV, 5 Å more vacuum, denser k-points or a finer mesh for the bands moved r²SCAN's conductance by at most 1.1%, its excess energy by 0.4% and its work function by 0.03 eV (0.7%). ", "lab_check": "The conductance hasn't been checked against measurements. The work functions missed our check, on 24 clean faces of ten elements, in films of 1.5 nm or more, against Derry, Kern and Worth's recommended values (as arXiv:1902.07811 quotes them). On average r²SCAN's were 0.28 eV (5.9%) off, PBEsol's 0.20 eV (4.2%) and RPBE's 0.41 eV (8.7%), mostly too low, where our mark was 5%. Their changes between faces were 38 to 43% off, against a mark of 35%, though about 89% had the right sign.", "results": {"PBEsol": {"ballistic_conductance_along": {"[11-20]": {"in_quanta_of_2e2_over_h_per_nm_of_width": 34.8, "per_area_of_the_cross_section_per_fOhm_m2": 1.14, "the_bulk's_per_fOhm_m2": 1.12, "over_the_bulk's": 1.02, "quanta_with_the_chemical_potential_shifted_by_eV": {"-0.2": 33.6, "-0.1": 34.2, "+0.1": 36.7, "+0.2": 38.1}, "percent_in_the_up_spin": 44, "conductivity_over_the_bulk's_if_all_states_had_one_lifetime": 1.04}, "[1-100]": {"in_quanta_of_2e2_over_h_per_nm_of_width": 34.1, "per_area_of_the_cross_section_per_fOhm_m2": 1.11, "the_bulk's_per_fOhm_m2": 1.09, "over_the_bulk's": 1.02, "quanta_with_the_chemical_potential_shifted_by_eV": {"-0.2": 33.1, "-0.1": 33.6, "+0.1": 35.6, "+0.2": 36.9}, "percent_in_the_up_spin": 42, "conductivity_over_the_bulk's_if_all_states_had_one_lifetime": 1.04}}, "density_of_states_at_the_chemical_potential_per_eV_and_atom_of_the_conductor": 0.774, "the_bulk's_density_of_states": 0.832, "work_function_eV": 5.13, "excess_energy_eV_per_atom": 0.137, "excess_energy_per_nominal_surface_J_m2": 2.52, "moments_in_the_atoms'_spheres_muB": {"least": 1.56, "most": 1.69, "sum": 19.08}}, "r²SCAN": {"lengths_scaled_by": 1.0093, "ballistic_conductance_along": {"[11-20]": {"in_quanta_of_2e2_over_h_per_nm_of_width": 31.6, "per_area_of_the_cross_section_per_fOhm_m2": 1.02, "the_bulk's_per_fOhm_m2": 1.06, "over_the_bulk's": 0.962, "quanta_with_the_chemical_potential_shifted_by_eV": {"-0.2": 31.0, "-0.1": 31.1, "+0.1": 33.4, "+0.2": 34.8}, "percent_in_the_up_spin": 55, "conductivity_over_the_bulk's_if_all_states_had_one_lifetime": 1.02}, "[1-100]": {"in_quanta_of_2e2_over_h_per_nm_of_width": 30.6, "per_area_of_the_cross_section_per_fOhm_m2": 0.988, "the_bulk's_per_fOhm_m2": 1.03, "over_the_bulk's": 0.96, "quanta_with_the_chemical_potential_shifted_by_eV": {"-0.2": 30.0, "-0.1": 30.1, "+0.1": 32.3, "+0.2": 33.5}, "percent_in_the_up_spin": 53, "conductivity_over_the_bulk's_if_all_states_had_one_lifetime": 1.02}}, "density_of_states_at_the_chemical_potential_per_eV_and_atom_of_the_conductor": 0.665, "the_bulk's_density_of_states": 0.786, "work_function_eV": 4.95, "excess_energy_eV_per_atom": 0.12, "excess_energy_per_nominal_surface_J_m2": 2.18, "moments_in_the_atoms'_spheres_muB": {"least": 1.8, "most": 1.88, "sum": 21.84}}, "RPBE": {"lengths_scaled_by": 1.0247, "ballistic_conductance_along": {"[11-20]": {"in_quanta_of_2e2_over_h_per_nm_of_width": 34.0, "per_area_of_the_cross_section_per_fOhm_m2": 1.08, "the_bulk's_per_fOhm_m2": 1.07, "over_the_bulk's": 1.02, "quanta_with_the_chemical_potential_shifted_by_eV": {"-0.2": 32.9, "-0.1": 32.9, "+0.1": 35.0, "+0.2": 37.3}, "percent_in_the_up_spin": 46, "conductivity_over_the_bulk's_if_all_states_had_one_lifetime": 1.03}, "[1-100]": {"in_quanta_of_2e2_over_h_per_nm_of_width": 33.2, "per_area_of_the_cross_section_per_fOhm_m2": 1.06, "the_bulk's_per_fOhm_m2": 1.04, "over_the_bulk's": 1.02, "quanta_with_the_chemical_potential_shifted_by_eV": {"-0.2": 32.1, "-0.1": 32.2, "+0.1": 33.9, "+0.2": 36.0}, "percent_in_the_up_spin": 44, "conductivity_over_the_bulk's_if_all_states_had_one_lifetime": 1.03}}, "density_of_states_at_the_chemical_potential_per_eV_and_atom_of_the_conductor": 0.917, "the_bulk's_density_of_states": 0.903, "work_function_eV": 4.73, "excess_energy_eV_per_atom": 0.107, "excess_energy_per_nominal_surface_J_m2": 1.87, "moments_in_the_atoms'_spheres_muB": {"least": 1.66, "most": 1.76, "sum": 20.2}}}, "agreement_on_the_conductance_per_area": {"[11-20]": {"range_across_methods_as_percent_of_their_mean": 11, "it_is": "within 3% of the bulk's in at least one method"}, "[1-100]": {"range_across_methods_as_percent_of_their_mean": 12, "it_is": "within 3% of the bulk's in at least one method"}}, "inside_the_film": {"about": "In PBEsol. The shares of the conductance along [11-20] weigh each state by its projections on the atoms' spheres, which favour d orbitals.", "layers": 12, "spacings_of_the_top_layers_in_the_bulk_and_here_A": [[1.981, 1.925], [1.981, 2.014], [1.981, 1.969]], "percent_of_the_conductance_by_layer_from_the_top": [["Co", 9.5], ["Co", 7.2], ["Co", 9.1], ["Co", 7.8], ["Co", 8.3], ["Co", 8.0], ["Co", 8.0], ["Co", 8.3], ["Co", 7.8], ["Co", 9.1], ["Co", 7.2], ["Co", 9.5]]}, "structure_in_PBEsol": {"repeat_A": [[2.454, 0.0, 0.0], [1.227, 2.1252, 0.0]], "currents'_directions": {"[11-20]": [1.0, 0.0, 0.0], "[1-100]": [0.0, -1.0, 0.0]}, "atoms_A": [["Co", 2.454, 1.417, 7.533], ["Co", 1.227, 0.708, 9.458], ["Co", 2.454, 1.417, 11.471], ["Co", 1.227, 0.708, 13.44], ["Co", 2.454, 1.417, 15.427], ["Co", 1.227, 0.708, 17.408], ["Co", 2.454, 1.417, 19.392], ["Co", 1.227, 0.708, 21.373], ["Co", 2.454, 1.417, 23.36], ["Co", 1.227, 0.708, 25.329], ["Co", 2.454, 1.417, 27.342], ["Co", 1.227, 0.708, 29.267]], "their_moments_muB": [1.69, 1.61, 1.56, 1.57, 1.57, 1.57, 1.57, 1.57, 1.57, 1.56, 1.61, 1.69]}, "run_times": ["PBEsol relaxation of a bulk crystal, in VASP, 2 runs (2 atoms): 19 to 57 s each on 16 vCPUs (AMD EPYC).", "PBEsol bands of a bulk crystal, in VASP (2 atoms): 169 s on 16 vCPUs (AMD EPYC).", "r²SCAN relaxation of a bulk crystal, in VASP, 2 runs (2 atoms): 47 to 175 s each on 16 vCPUs (AMD EPYC).", "r²SCAN bands of a bulk crystal, in VASP (2 atoms): 511 s on 16 vCPUs (AMD EPYC).", "RPBE relaxation of a bulk crystal, in VASP, 2 runs (2 atoms): 31 to 58 s each on 16 vCPUs (AMD EPYC).", "RPBE bands of a bulk crystal, in VASP (2 atoms): 154 s on 16 vCPUs (AMD EPYC).", "PBEsol relaxation of a film, in VASP, 3 runs (12 atoms): 261 to 2,764 s each on 16 vCPUs (AMD EPYC, Intel Xeon).", "PBEsol single point of a film, in VASP, 4 runs (12 atoms): 298 to 3,850 s each on 16 vCPUs (AMD EPYC, Intel Xeon).", "PBEsol bands of a film, in VASP (12 atoms): 3,032 s on 16 vCPUs (AMD EPYC).", "PBEsol single point of a bulk crystal, in VASP (2 atoms): 36 s on 16 vCPUs (AMD EPYC).", "r²SCAN bands of a film, in VASP (12 atoms): 7,665 s on 16 vCPUs (Intel Xeon).", "single point or bands in VASP, with no result as it stopped with an error: 14,323 s on 16 vCPUs (AMD EPYC).", "r²SCAN single point of a film, in VASP (12 atoms): 18,725 s on 16 vCPUs (Intel Xeon).", "r²SCAN single point of a bulk crystal, in VASP (2 atoms): 75 s on 16 vCPUs (AMD EPYC).", "RPBE bands of a film, in VASP (12 atoms): 4,656 s on 16 vCPUs (Intel Xeon).", "RPBE single point of a film, in VASP (12 atoms): 580 s on 16 vCPUs (AMD EPYC).", "RPBE single point of a bulk crystal, in VASP (2 atoms): 36 s on 16 vCPUs (AMD EPYC)."]}